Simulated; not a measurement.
{"formula": "DyMgSn", "space_group": "I4/mmm", "property": "optical response and colour of a metal", "method": {"name": "r²SCAN", "program": "our DFT code", "known_error": "In our tests on 21 metals, its reflectance near 633 nm missed the measured one by 4 percentage points in the median, but by 19 to 28 in copper, TiN and AuAl₂, and in an earlier test by 38 in VN."}, "notes": ["The spectrum is that of independent particles, without local fields or spin–orbit coupling. The free electrons' damping isn't calculated, but taken as 0.1 eV. The transitions between bands are smeared by 0.1 eV, and their lifetimes, which would smooth peaks and dips, are left out.", "A reflectance is a flat surface's at normal incidence, and the colour is that of its mirror reflection in daylight. They and ε are means over polarisations. The film is free-standing and has that mean ε, and the sunlight is AM1.5G. The sphere is far smaller than the wavelength, and a value for a range is a mean over photon energy. The dip is the lowest clear local minimum from 390 to 750 nm, and its place is only rough.", "The 4f electrons of Dy are held in the core, so every transition from or to them is missing.", "The lowest plasmon is taken as the first energy at which ε₁ rises through zero with an ε₂ under 2, or under 5 if that zero is sharp. The strongest peak of energy loss can lie far higher. Over 8 eV ε₁ often grazes zero, so the plasmon can be many eV wide, and another zero could have counted. Its energy hasn't been tested against measurement.", "The remaining notes are on the crystal's structure and ground state.", "Dy is calculated as trivalent, with its 4f electrons held in the core, so their moment and levels are left out. Its PAW file is pslibrary's, regenerated with an added f projector that was set by agreement with VASP.", "The ground state's values with spin–orbit coupling are our DFT code's without it, plus the changes that VASP finds in r²SCAN, since our DFT code can't add it with our PAW files that hold 4f electrons in the core."], "caution": "The crystal's structure or ground state is in some doubt; see the notes after the results.", "structure": {"cell": {"a": 4.382, "c": 15.848}, "sites": [["Dy", "4e", 0, 0, 0.1662], ["Mg", "4c", 0, 0.5, 0], ["Sn", "4e", 0, 0, 0.3637]], "relaxed_in": "r²SCAN", "starting_structure": "a calculated one from the Materials Project"}, "values": {"unscreened_plasma_energy_of_free_electrons_eV": 3.18, "least_unscreened_plasma_energy_over_polarisations_eV": 2.15, "polarisation_of_plasmon_and_onset": "across c", "lowest_plasmon_eV": 13.67, "interband_onset_eV": null, "reflectance_percent": {"450 nm": 43, "550 nm": 46, "633 nm": 45, "650 nm": 44}, "permittivity_at_633_nm": {"ε1": 6.5, "ε2": 15}, "dip_in_reflectance": {"wavelength_nm": 700, "reflectance_percent": 43}, "interband_ε2": {"0.5 eV": 30, "0.75 eV": 26, "1 eV": 23, "1.25 eV": 19, "1.5 eV": 17, "2 eV": 16, "3 eV": 14, "5 eV": 7.8}, "colour_CIELAB": {"L*": 73, "a*": -2, "b*": 2, "C*": 3}, "sunlight_absorbed_by_an_opaque_piece_percent": 51, "daylight_through_a_10_nm_film_percent": 28, "width_of_hyperbolic_range_eV": 0.0, "absorption_of_a_small_sphere_in_water_um2_per_um3": {"400 to 700 nm": 14, "700 to 1350 nm": 7.1}, "mean_interband_ε2_from_800_to_2500_nm": 23}, "ground_state": {"method": "r²SCAN", "program": "our DFT code", "energy_above_hull_meV_per_atom": 0, "magnetic_order_without_4f_moments": "none"}, "notes_on_the_results": {"notes": ["The free electrons' plasma energy is 3.18 eV (3.6 across c and 2.2 along c). The plasmon is given for light polarised across c, where the crystal conducts best. That polarisation's ε₁ first rises through zero at 1.43 eV, but with an ε₂ of 13 that is too damped to count as a plasmon. The lowest zero that is sharp, or has little loss, is the plasmon at 13.67 eV.", "For light polarised across c, the ε₂ of the transitions between bands is already over 1 at 0.3 eV, the lowest energy that is looked at, so no onset is given. A clear window, in which it stays under 1 just above the plasmon, is looked for only where the plasmon lies under 5 eV.", "At 633 nm, depending on the polarisation, it reflects 43% across c and 47% along c, a contrast of 4 points.", "The absorption of a small sphere of it in water has no strong, clear peak between 0.5 and 5 eV, but rises to 65 μm² per μm³ by 5 eV. The sphere's plasmon needs ε₁ near −3.5 and a small ε₂.", "From 0.36 eV to 1.43 eV, ε₁ is negative for one polarisation and positive for another, and that is the widest of several such stretches. But to count as hyperbolic it has to be larger in size than ε₂ in both, and no such range is 0.05 eV wide. Within that stretch it comes nearest at 0.56 eV, where ε is −15 + 40i across c and 9.6 + 25i along c.", "The remaining notes are on the crystal's structure and ground state.", "Learned potentials relaxed some other structures of this formula and put them higher, and DFT didn't calculate them, so one may still be lower."]}, "run_times": {"this_property": ["Our DFT code, r²SCAN single point with independent-particle optics (6 atoms, 400 k-points, 53 empty bands): 4.9 min on 4 vCPUs (AMD EPYC)."]}}